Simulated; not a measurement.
{"material": "amorphous SiO₂/largely crystalline HfO₂ with an oxide layer of 75% Y and 25% Eu", "family": "dipole layers between amorphous silica and largely crystalline hafnia", "design": {"dopant": "Y", "codopant": "Eu", "share": 25}, "added_cations_1e14_per_cm2": {"Eu": 1.81, "Y": 5.44}, "method": "Learned potentials made this structure. NEP89 quenched the two films, and PET-MAD relaxed them, and then, with every mass set to 25 u, melted the middle of the stack at 5000 K, held it at 3200 K for 4.5 ps, cooled it to 1400 K in 9 ps and then to 100 K, and relaxed it. r²SCAN in VASP at 420 eV (PAW, Γ point, dipole correction) then relaxed it for up to 12 steps, towards 0.12 eV/Å. Atoms tagged 0 stayed where the potentials put them, and those tagged 2 moved as one body. A threshold shift is the vacuum step of a blank, which is the same stack with a layer of HfO₂, less this stack's. The learned potential is poor for open 4f shells, so it melted Y in place of Eu, and only the DFT relaxation tells the two apart. There Eu is trivalent, with its 4f electrons held in the core, so their levels are left out of the gap. Our DFT code has no PAW file of Eu, Gd or Yb with 4f in the core, so VASP calculated these cells. The undoped ones are our DFT code's.", "check_against_measurements": "This method missed its check: for six elements, differences between mean shifts were 0.32 V off, where 0.25 was allowed and predicting no change gives 0.44. That supports a large change's direction, and not its size. The other quantities are unchecked. No measured shift was compared for Eu. Measured with Y alone, in other stacks: −0.14 V for 0.1 nm of its oxide, and −0.22 V for 0.7 nm (Zheng et al., IEEE Transactions on Electron Devices, 2022).", "limits": "There is no silicon channel, gate metal or fixed charge, and the layer was put at the interface by hand. The potentials have no explicit long-range electrostatics. PET-MAD's energies favour large dipoles more than r²SCAN's do, so it probably exaggerates differences between layers. The slab's free faces can set its gap. The melt's height is fixed by an assumed volume for each oxide, which the added thickness mostly repeats.", "note": "This is one small glass. Its step scatters from glass to glass by 0.6 to 1.2 V, depending on the layer, so only the mean of many is a prediction. A state's shares are of its weight inside VASP's PAW spheres, and another division would give other shares.", "zero_of_the_shifts": "The blank only adds HfO₂ to HfO₂, which should shift nothing, yet its vacuum step lies 0.26 ± 0.05 V from that of the stack with no layer, for an unknown cause. So the zero of these shifts is unsure by about that much, and those from the blank were mostly more negative than the measured ones.", "threshold_shift_of_all_cells_V": {"mean": -0.601, "standard_error": 0.073, "cells": 128, "mean_from_the_stack_with_no_layer": -0.336}, "r2SCAN": {"vacuum_step_hafnia_less_silica_eV": -1.267, "slab_gap_eV": 4.486, "highest_filled_state_shares": {"O": 0.96, "Si": 0.01, "Hf": 0.0, "Y": 0.03, "Eu": 0.0}, "lowest_empty_state_shares": {"O": 0.14, "Si": 0.0, "Hf": 0.85, "Y": 0.01, "Eu": 0.0}, "threshold_shift_V": -0.226, "largest_force_left_eV_per_angstrom": 0.093, "dopants": {"Eu": {"effective_coordination_number": 6.22, "oxygen_bond_angstrom": 2.344, "share_of_its_oxygens_on_Si": 0.0, "share_of_its_oxygens_on_Hf": 1.0}, "Y": {"effective_coordination_number": 5.52, "oxygen_bond_angstrom": 2.259, "share_of_its_oxygens_on_Si": 0.34, "share_of_its_oxygens_on_Hf": 0.79}}, "Si_O_Si_bridges": 42, "oxygens_on_one_Si": 12, "O_O_bonds": 0}, "HSE06_on_that_structure": {"slab_gap_eV": 5.578}, "structure_from_the_learned_potentials": {"cell_angstrom": [10.5, 10.5, 29.0], "elements": "O Si Si O O Si Si O O Si O O Si O O O O O Si O O O O O O O O O Si O O Si O O O Si Si O O O Si O O O Si O O Si O O Si Si Si O Si O O O O Si O O Si Si Si O Si Si O O O O Hf Hf O Hf Hf O O O Hf Hf O O O O O O O O O O Hf O O O Hf Hf Hf O O O O O O Hf O Hf O O O O O O O O O Hf Hf Hf O O O Hf O O O Hf O O Hf Hf Hf O O Hf O O Hf O O Hf O Hf O O O O Y Y O Eu O Y Y O Eu Y O O O O Y O", "tags": "10001011111010010011000010101010111011110000100001011100011010100010011012111211221212221212222112122111222112121122222121111112121121222211112211111111111111111111", "positions_angstrom": [[10.209, 10.476, 10.034], [2.773, 7.508, 6.024], [5.548, 6.995, 6.828], [3.584, 1.217, 7.77], [2.61, 2.222, 10.032], [3.217, 6.475, 8.535], [10.311, 4.955, 10.547], [2.903, 3.414, 12.404], [4.007, 10.467, 9.958], [4.276, 10.062, 11.479], [8.243, 2.482, 9.168], [2.497, 7.604, 7.624], [0.21, 9.567, 14.433], [8.548, 8.969, 5.866], [0.393, 4.509, 6.603], [8.52, 10.297, 11.999], [6.854, 7.806, 7.34], [10.115, 5.268, 8.966], [3.818, 1.426, 9.326], [3.463, 8.696, 11.593], [9.142, 8.653, 8.437], [6.147, 5.694, 6.067], [2.276, 0.732, 5.637], [8.913, 0.657, 7.404], [1.316, 4.397, 10.614], [10.33, 0.14, 5.259], [7.271, 1.955, 11.545], [8.212, 4.478, 7.31], [7.258, 0.35, 11.189], [4.796, 1.503, 5.487], [9.226, 3.841, 11.095], [2.027, 4.667, 6.557], [2.915, 6.728, 10.085], [10.099, 4.129, 14.932], [5.199, 2.184, 9.707], [0.05, 9.358, 8.857], [5.372, 3.791, 9.52], [3.888, 0.512, 12.717], [5.943, 10.044, 11.794], [0.252, 9.492, 12.774], [6.69, 4.342, 6.768], [7.545, 0.778, 5.143], [4.416, 7.71, 5.872], [2.776, 3.269, 6.147], [6.595, 6.485, 14.497], [5.593, 3.934, 7.91], [2.401, 5.958, 5.589], [9.656, 5.201, 7.419], [9.346, 6.672, 6.808], [5.092, 6.306, 13.903], [8.824, 0.057, 5.872], [2.716, 3.659, 10.853], [10.12, 0.094, 11.695], [1.072, 8.465, 9.987], [1.202, 10.078, 5.964], [2.55, 5.073, 8.045], [4.798, 6.534, 8.189], [10.114, 6.174, 11.55], [4.032, 4.415, 10.158], [6.364, 1.635, 5.9], [6.696, 4.244, 10.341], [6.475, 1.238, 7.482], [7.88, 3.158, 10.602], [3.366, 1.736, 6.254], [7.773, 1.135, 8.466], [0.888, 9.844, 7.555], [2.175, 7.796, 11.05], [8.456, 7.984, 7.132], [6.737, 3.186, 5.655], [1.931, 7.148, 12.598], [7.334, 0.077, 9.609], [1.851, 8.677, 5.371], [4.446, 3.502, 19.666], [4.568, 2.196, 23.431], [7.548, 7.737, 14.061], [8.062, 3.244, 19.754], [8.402, 8.355, 15.845], [2.816, 1.047, 23.855], [1.48, 10.428, 14.947], [1.908, 5.595, 14.856], [2.814, 10.113, 22.328], [6.32, 10.111, 22.326], [0.993, 4.834, 17.823], [4.567, 3.448, 21.849], [6.297, 4.095, 16.425], [6.319, 8.739, 23.796], [9.818, 8.738, 23.807], [8.078, 8.7, 21.844], [2.47, 2.586, 15.258], [2.815, 6.3, 23.856], [6.375, 9.859, 20.177], [4.567, 0.724, 22.04], [9.815, 4.858, 22.332], [8.067, 5.976, 22.036], [6.318, 1.046, 23.854], [2.812, 10.249, 20.263], [8.062, 8.857, 19.654], [4.567, 7.446, 23.428], [1.218, 9.076, 19.618], [1.059, 8.7, 21.844], [8.07, 3.45, 21.847], [9.804, 9.702, 20.195], [4.17, 9.921, 17.788], [4.454, 4.869, 18.252], [1.066, 0.727, 22.039], [2.814, 4.859, 22.334], [4.566, 5.973, 22.041], [1.274, 3.937, 15.947], [6.347, 4.585, 20.19], [6.319, 3.488, 23.802], [3.166, 2.298, 18.712], [8.069, 0.727, 22.036], [0.761, 2.317, 17.205], [2.965, 7.842, 19.64], [1.066, 3.449, 21.852], [2.813, 8.739, 23.796], [6.317, 6.298, 23.855], [8.069, 2.194, 23.43], [6.317, 4.86, 22.331], [5.011, 8.481, 16.647], [4.568, 8.698, 21.844], [5.52, 7.783, 18.545], [3.488, 7.102, 16.417], [3.308, 7.008, 14.34], [0.592, 7.333, 18.802], [6.272, 2.342, 18.902], [9.783, 4.595, 20.128], [8.069, 7.446, 23.427], [8.121, 2.196, 16.319], [9.813, 3.486, 23.806], [6.223, 2.229, 16.888], [9.745, 5.941, 18.509], [1.064, 7.447, 23.429], [2.751, 4.578, 20.19], [9.814, 6.294, 23.856], [9.817, 10.108, 22.33], [9.817, 1.043, 23.857], [1.065, 5.975, 22.04], [4.464, 9.18, 19.681], [4.23, 8.852, 14.714], [10.438, 7.995, 14.875], [8.32, 4.304, 15.932], [2.817, 3.489, 23.807], [1.066, 2.193, 23.434], [6.633, 9.531, 15.911], [9.363, 10.13, 15.236], [8.555, 9.259, 17.741], [4.925, 1.286, 15.745], [0.059, 6.182, 13.603], [2.65, 0.944, 16.873], [6.425, 6.904, 16.13], [1.064, 3.07, 19.426], [9.441, 1.939, 19.278], [5.6, 10.422, 14.202], [9.71, 0.751, 17.349], [8.297, 4.379, 18.064], [2.713, 6.181, 18.39], [6.399, 5.775, 18.18], [8.999, 6.319, 16.582], [0.266, 1.458, 12.192], [7.55, 5.184, 14.324], [8.149, 6.92, 19.302], [2.11, 1.654, 13.304], [1.093, 10.214, 18.001]]}, "structure_after_r2SCAN": {"cell_angstrom": [10.5, 10.5, 29.0], "elements": "O Si Si O O Si Si O O Si O O Si O O O O O Si O O O O O O O O O Si O O Si O O O Si Si O O O Si O O O Si O O Si O O Si Si Si O Si O O O O Si O O Si Si Si O Si Si O O O O Hf Hf O Hf Hf O O O Hf Hf O O O O O O O O O O Hf O O O Hf Hf Hf O O O O O O Hf O Hf O O O O O O O O O Hf Hf Hf O O O Hf O O O Hf O O Hf Hf Hf O O Hf O O Hf O O Hf O Hf O O O O Y Y O Eu O Y Y O Eu Y O O O O Y O", "tags": "10001011111010010011000010101010111011110000100001011100011010100010011012111211221212221212222112122111222112121122222121111112121121222211112211111111111111111111", "positions_angstrom": [[10.208, 10.528, 9.966], [2.773, 7.508, 6.024], [5.548, 6.995, 6.828], [3.584, 1.217, 7.77], [2.565, 2.26, 10.014], [3.217, 6.475, 8.535], [10.267, 4.987, 10.547], [2.956, 3.48, 12.35], [3.912, 10.442, 9.89], [4.226, 10.048, 11.401], [8.235, 2.471, 9.193], [2.497, 7.604, 7.624], [0.192, 9.701, 14.281], [8.548, 8.969, 5.866], [0.393, 4.509, 6.603], [8.505, 10.276, 11.93], [6.854, 7.806, 7.34], [10.115, 5.268, 8.966], [3.769, 1.436, 9.323], [3.457, 8.663, 11.572], [9.142, 8.653, 8.437], [6.147, 5.694, 6.067], [2.276, 0.732, 5.637], [8.913, 0.657, 7.404], [1.28, 4.447, 10.654], [10.33, 0.14, 5.259], [7.242, 1.934, 11.544], [8.212, 4.478, 7.31], [7.232, 0.331, 11.146], [4.796, 1.503, 5.487], [9.189, 3.875, 11.11], [2.027, 4.667, 6.557], [2.883, 6.729, 10.073], [10.016, 4.247, 14.649], [5.155, 2.179, 9.724], [0.05, 9.358, 8.857], [5.354, 3.784, 9.513], [3.812, 0.587, 12.547], [5.889, 10.052, 11.706], [0.305, 9.588, 12.629], [6.69, 4.342, 6.768], [7.545, 0.778, 5.143], [4.416, 7.71, 5.872], [2.776, 3.269, 6.147], [6.561, 6.671, 14.172], [5.593, 3.934, 7.91], [2.401, 5.958, 5.589], [9.656, 5.201, 7.419], [9.346, 6.672, 6.808], [5.057, 6.47, 13.594], [8.824, 0.057, 5.872], [2.698, 3.719, 10.81], [10.08, 0.169, 11.605], [1.051, 8.487, 9.946], [1.202, 10.078, 5.964], [2.55, 5.073, 8.045], [4.798, 6.534, 8.189], [10.023, 6.252, 11.472], [4.006, 4.444, 10.09], [6.364, 1.635, 5.9], [6.665, 4.227, 10.354], [6.475, 1.238, 7.482], [7.861, 3.159, 10.621], [3.366, 1.736, 6.254], [7.773, 1.135, 8.466], [0.888, 9.844, 7.555], [2.133, 7.816, 10.996], [8.456, 7.984, 7.132], [6.737, 3.186, 5.655], [1.819, 7.208, 12.511], [7.312, 0.057, 9.574], [1.851, 8.677, 5.371], [4.303, 3.67, 19.341], [4.409, 2.353, 23.077], [7.527, 7.929, 13.771], [7.9, 3.444, 19.417], [8.334, 8.519, 15.569], [2.658, 1.205, 23.501], [1.463, 10.551, 14.784], [1.841, 5.746, 14.732], [2.656, 10.271, 21.974], [6.161, 10.269, 21.972], [0.805, 4.943, 17.539], [4.408, 3.606, 21.495], [6.188, 4.335, 16.026], [6.16, 8.896, 23.442], [9.659, 8.896, 23.453], [7.919, 8.858, 21.49], [2.373, 2.707, 15.044], [2.656, 6.458, 23.502], [6.214, 10.009, 19.838], [4.408, 0.882, 21.686], [9.656, 5.016, 21.978], [7.908, 6.134, 21.682], [6.159, 1.204, 23.5], [2.651, 10.386, 19.921], [7.896, 8.993, 19.332], [4.408, 7.604, 23.074], [1.046, 9.203, 19.296], [0.9, 8.858, 21.49], [7.911, 3.608, 21.493], [9.637, 9.838, 19.864], [4.047, 10.055, 17.464], [4.331, 4.953, 17.865], [0.907, 0.885, 21.685], [2.655, 5.017, 21.98], [4.407, 6.131, 21.687], [1.167, 4.053, 15.687], [6.188, 4.77, 19.853], [6.16, 3.646, 23.448], [3.046, 2.438, 18.426], [7.91, 0.885, 21.682], [0.589, 2.441, 16.902], [2.797, 7.994, 19.311], [0.907, 3.607, 21.498], [2.654, 8.897, 23.442], [6.158, 6.456, 23.5], [7.91, 2.352, 23.075], [6.158, 5.018, 21.977], [4.967, 8.67, 16.338], [4.409, 8.856, 21.49], [5.384, 7.928, 18.237], [3.5, 7.258, 16.108], [3.286, 7.147, 14.092], [0.424, 7.499, 18.417], [6.13, 2.558, 18.563], [9.597, 4.768, 19.799], [7.91, 7.604, 23.073], [7.92, 2.356, 15.974], [9.654, 3.644, 23.452], [6.049, 2.502, 16.569], [9.598, 6.091, 18.168], [0.905, 7.605, 23.074], [2.634, 4.752, 19.859], [9.655, 6.452, 23.502], [9.658, 10.266, 21.975], [9.658, 1.201, 23.503], [0.906, 6.132, 21.686], [4.301, 9.316, 19.348], [4.214, 8.998, 14.428], [10.39, 8.159, 14.765], [8.214, 4.45, 15.585], [2.658, 3.647, 23.453], [0.907, 2.351, 23.08], [6.572, 9.727, 15.635], [9.306, 10.303, 14.968], [8.418, 9.401, 17.441], [4.785, 1.485, 15.488], [-0.073, 6.317, 13.525], [2.516, 1.075, 16.637], [6.388, 7.106, 15.81], [0.904, 3.183, 19.141], [9.233, 2.101, 18.976], [5.56, 10.67, 13.992], [9.529, 0.916, 17.063], [8.158, 4.537, 17.704], [2.567, 6.33, 17.992], [6.252, 5.934, 17.824], [8.916, 6.446, 16.225], [0.136, 1.569, 12.106], [7.535, 5.381, 13.98], [8.01, 7.072, 18.941], [2.036, 1.732, 13.138], [0.917, 10.373, 17.72]]}, "run_times": ["melt and quench of 2 cells with the learned potential PET-MAD, 64 runs (164 atoms): 2,312 to 5,777 s each on 4 vCPUs (AMD EPYC, Intel Xeon).", "r²SCAN relaxation in VASP, 128 runs (164 atoms): 1,114 to 4,416 s each on 16 vCPUs (AMD EPYC, Intel Xeon).", "HSE06 single point in VASP, 4 runs (164 atoms): 1,417 to 2,151 s each on 16 vCPUs (AMD EPYC)."]}